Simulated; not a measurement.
{"formula": "Na2MoO4", "space_group": "Fd-3m", "property": "relaxed structure and ground state", "method": {"name": "MS2", "program": "VASP 6.6.1", "in_general": "The crystal is relaxed with density functional theory in VASP, a plane-wave PAW code, using MS2, a meta-GGA functional, with spin. DFT starts from a learned potential's guess (PET-MAD or PET-OMat) where that lies near the starting structure, and from the starting structure too where the guess goes far. A few collinear magnetic orders are tried wherever a moment survives, and the relaxation keeps the starting symmetry unless such an order lowers it. All this is at 0 K, for perfectly ordered crystals, without zero-point energy, spin–orbit coupling, a Hubbard U or long-range dispersion forces. VASP gives the energies, forces and stresses, and our own optimiser moves the atoms and the cell, with the stress corrected for the finite cutoff. In our tests, runs on one structure settled in states up to 0.17 eV per atom apart, and volumes were up to 8% too small."}, "values": {"volume_Å3_per_atom": 13.29, "density_g_per_cm3": 3.67, "formation_energy_eV_per_atom": -2.088, "band_gap_eV": 4.72, "least_direct_gap_eV": 4.74, "magnetic_order": "none"}, "structure": {"origin_choice": 2, "cell": {"a": 9.063}, "sites": [["Na", "16c", 0, 0, 0], ["Mo", "8b", 0.375, 0.375, 0.375], ["O", "32e", 0.262, 0.262, 0.262]], "relaxed_in": "MS2", "starting_structure": "a measured one from the Crystallography Open Database", "before_relaxation": {"space_group": "Fd-3m", "origin_choice": 2, "cell": {"a": 9.109}, "sites": [["Na", "16c", 0, 0, 0], ["Mo", "8b", 0.375, 0.375, 0.375], ["O", "32e", 0.2627, 0.2627, 0.2627]]}}, "measured": ["Measured at 298 K: a = 9.109 Å (Fortes, Acta Crystallographica E, 2015; COD 2240655). The relaxed volume is 1.5% smaller. In the measured cell, the relaxed fractional coordinates put every atom within 0.02 Å of its measured place."], "notes_on_the_results": {"notes": ["Relaxed Na₂MoO₄: space group Fd-3m, 14 atoms in the primitive cell, 13.29 Å³ per atom, 3.67 g/cm³", "Neighbours: Na has 6 O at 2.38 Å [NaO₆ octahedron, angles 85 to 95°]. Mo has 4 O at 1.77 Å [MoO₄ tetrahedron]. O has 1 Mo at 1.77 Å and 3 Na at 2.38 Å. The shortest Na–Na distance is 3.20 Å, Na–Mo 3.76 Å and Mo–Mo 3.92 Å.", "Formation energy: −2.088 eV per atom, from bcc Na (space group Im-3m), bcc Mo (space group Im-3m) and O₂ molecules.", "Magnetism: no moments survive from a start with parallel spins.", "Band gap (MS2): 4.72 eV, indirect, from Γ to a point near k = (0.49, 0, 0). The least direct gap is 4.74 eV, at Γ. Here k is in the reciprocal axes of the conventional cell."]}, "run_times": {"this_calculation": ["VASP, MS2 single point, 2 runs (14 atoms): 3.1 min (3×3×3 k-mesh, spin-polarised, light settings) and 3.7 min (5×5×5 k-mesh) on 4 vCPUs (AMD EPYC).", "The learned potential PET-OMat, finite-difference Hessian to precondition DFT's relaxation (14 atoms): 13 s on 4 vCPUs (AMD EPYC).", "VASP, MS2 relaxation (14 atoms, 3×3×3 k-mesh, 3 steps): 5.2 min on 4 vCPUs (AMD EPYC).", "VASP, MS2 single point with band energies (14 atoms, 4×4×4 k-mesh, bands at 45 k-points): 8.2 min on 4 vCPUs (AMD EPYC).", "Together these used 82 vCPU-minutes."]}}